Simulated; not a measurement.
{"formula": "YMoB4", "space_group": "Pbam", "property": "doping limits", "method": {"name": "r²SCAN supercells of the charged native defects, at one k-point, corrected for their size, and set against HSE06's band edges", "program": "VASP 6.6.1, with our DFT code for the band edges and the permittivity, and pydefect 0.10.1 for the correction", "known_error": "Where two crystals' limits differed by 0.75 eV or more, the one with the lower value had reached the higher measured carrier density in 26 of 26 p-type pairs, mostly against three oxides, and 36 of 47 n-type ones, and in wide gaps the limits can be too hopeful by 0.7 eV or more."}, "notes": ["A limit is the Fermi level at which the first of these native defects costs nothing, and says nothing of whether a dopant dissolves or is shallow.", "The remaining notes are on the crystal's structure and ground state.", "In an intermetallic compound, boride, carbide or silicide of a transition metal, the gap in r²SCAN can be too wide as well as too narrow."], "structure": {"cell": {"a": 6.024, "b": 11.638, "c": 3.623}, "sites": [["Y", "4g", 0.1272, 0.1496, 0], ["Mo", "4g", 0.1285, 0.417, 0], ["B", "4h", 0.0241, 0.6933, 0.5], ["B", "4h", 0.1138, 0.5473, 0.5], ["B", "4h", 0.1339, 0.9682, 0.5], ["B", "4h", 0.2141, 0.8142, 0.5]], "relaxed_in": "r²SCAN", "starting_structure": "a measured one from the Crystallography Open Database"}, "values": {"host_band_gap_eV": 0.53, "p_type_limit_above_valence_band_eV": -1.43, "n_type_limit_below_conduction_band_eV": -1.1, "growth_for_these_limits": "the best for each doping"}, "ground_state": {"method": "r²SCAN", "program": "our DFT code", "energy_above_hull_meV_per_atom": 0, "magnetic_order": "none"}, "notes_on_the_results": {"notes": ["The limits are from vacancies of Y, Mo and B; interstitial Y, Mo and B; the antisites Y on Mo, Y on B, Mo on Y, Mo on B, B on Y and B on Mo. Of the sites of B, only three were calculated. Net charges are in brackets, with any spin. The elements' usual charges are no guide here, so each is taken with its electrons paired at growing charges of both signs, up to one that is too great for it, and beyond 4 only as far as its ions' full charges lead. One that involves only Y keeps its usual charge, though. Unpaired electrons are tried where one of those states has a level for them. A listed state needn't be the defect's stable one anywhere in the gap, and at a high charge may include carriers that the host traps beside it. A defect that rebuilds its bonds in a way that wasn't calculated may cost less, which would make a limit too hopeful. The supercell has 96 atoms, and its images lie 9.4 Å apart. There, at one mean-value k-point, away from Γ, VASP relaxed 170 defect structures with PBEsol, and then, with r²SCAN, each defect's best at each charge that it held. A relaxation stops, often at its first step in the second functional, once it is predicted to gain under 4 meV more in the first or 8 meV in the second, and that gain is counted. One that runs out of steps may have up to 50 meV left. The size correction (after Kumagai and Oba) uses a static permittivity of 29 to 34 by axis, from our DFT code's perturbation theory with r²SCAN. That functional gives this crystal a direct gap of only 0.46 eV, so the permittivity is a rough one, from a coarse k-mesh that avoids the points of high symmetry.", "Aligned by the mean electrostatic potential, HSE06's valence-band top lies 0.25 eV below r²SCAN's, and its conduction-band bottom 0.04 eV below r²SCAN's, whose gap is 0.32 eV with the supercell's settings. The chemical potentials are bounded by the crystal's competing phases, calculated in our DFT code with r²SCAN at 0 K. Any lower form of its own formula is ignored.", "p-type limit: −1.43 eV, counted from the valence-band top into the gap, and so inside the band. Only with the Fermi level there would Mo on Y (3+) cost nothing. This is in the growth that favours p-type doping most, with chemical potentials, counted from the elements at 0 K, of −0.34 eV for Y, −0.51 eV for Mo and −0.80 eV for B, in equilibrium with solid YMoB₃ (structure by analogy) and solid Y₂B₅ (structure by analogy). The limit depends on how stable solid YMoB₃ and solid Y₂B₅ really are, for which only a predicted structure was used.", "In that growth, with the Fermi level at the valence-band top, the formation energies, in the order in which the donors would pin it, are 4.29 eV for Mo on Y (3+), 4.76 eV for B on Mo (3+), 4.90 eV for interstitial B (3+), 7.07 eV for Y on B (4+), 5.47 eV for the Mo vacancy (3+, spin 1/2), 1.89 eV for the B vacancy (+), 6.06 eV for Mo on B (3+), 10.55 eV for interstitial Mo (5+, spin 1/2), 4.34 eV for interstitial B (2+, spin 1/2), 4.37 eV for Mo on Y (2+, spin 1/2), 7.04 eV for Y on B (3+, spin 1/2), 4.89 eV for the Mo vacancy (2+), 9.93 eV for interstitial Mo (4+), 5.88 eV for Mo on B (2+, spin 1/2), 3.54 eV for B on Mo (+, spin 1), 10.64 eV for interstitial Y (3+), 3.57 eV for Y on Mo (+), 3.58 eV for interstitial B (+), 7.51 eV for Y on B (2+), 8.07 eV for B on Y (2+), 8.83 eV for interstitial Mo (2+), 4.56 eV for the Mo vacancy (+, spin 1/2), 4.59 eV for Mo on Y (+), 5.35 eV for Mo on B (+), 7.60 eV for B on Y (+, spin 1/2) and 8.99 eV for interstitial Mo (+, spin 1/2). Where a defect costs more at a greater charge, by these energies it never takes that charge with the Fermi level in the gap. Mo on Y (3+) has 13 B at 2.52 to 3.06 Å and 4 Mo at 2.76 to 3.24 Å, where Y had 14 B at 2.67 to 2.82 Å and 4 Mo at 3.08 to 3.12 Å (of which 1 B is now 3.09 Å away), and lies 0.3 Å off the site.", "n-type limit: −1.10 eV, counted from the conduction-band bottom into the gap, and so inside the band. Only with the Fermi level there would the Mo vacancy (4−) cost nothing. This is in the growth that favours n-type doping most, with chemical potentials, counted from the elements at 0 K, of −0.60 eV for Y, −0.25 eV for Mo and −0.80 eV for B, in equilibrium with solid YMoB₃ (structure by analogy) and solid MoB from the Materials Project. The limit depends on how stable solid YMoB₃ really is, for which only a predicted structure was used.", "In that growth, with the Fermi level at the conduction-band bottom, the formation energies, in the order in which the acceptors would pin it, are 4.41 eV for the Mo vacancy (4−), 3.60 eV for Y on Mo (3−), 3.61 eV for the B vacancy (3−), 3.77 eV for the Mo vacancy (3−, spin 1/2), 3.22 eV for the B vacancy (2−, spin 1/2), 3.26 eV for Y on Mo (2−, spin 1/2), 5.29 eV for the Y vacancy (3−), 3.59 eV for the Mo vacancy (2−), 2.13 eV for the B vacancy (−), 5.32 eV for the Y vacancy (2−, spin 1/2), 3.31 eV for Y on Mo (−), 3.64 eV for B on Mo (−) and 4.01 eV for the Mo vacancy (−, spin 1/2). Where a defect costs more at a greater charge, by these energies it never takes that charge with the Fermi level in the gap. For interstitial B (−) there is only a rough estimate from PBEsol, by which it would pin the Fermi level later. Around the Mo vacancy (4−), its 10 nearest B (at first 2.36 to 2.40 Å away) move by under 0.05 Å on average, and its nearest Mo (at first 2.47 Å away) moves by under 0.05 Å on average.", "The Mo vacancy (4+), the B vacancy (3+), the B vacancy (2+), interstitial Mo (6+), interstitial Mo (3+), Y on Mo (3+), Y on Mo (2+), Mo on B (5+), Mo on B (4+), B on Y (4+), B on Y (3+) and B on Mo (2+) are left out, since each doesn't hold that charge here, and takes electrons from the valence band or from distant atoms. The Mo vacancy (6−), the Mo vacancy (5−), interstitial Mo (2−), interstitial Mo (−), interstitial B (3−), interstitial B (2−), Y on B (2−), Y on B (−), Mo on Y (−), Mo on B (−), Mo on B (3−), Mo on B (2−), B on Y (2−), B on Y (−), B on Mo (3−) and B on Mo (2−) are left out, since each doesn't hold that charge here, and gives electrons to the conduction band or to distant atoms. Whether a defect holds a charge was tested only in PBEsol or r²SCAN, so a state that is left out might be held with the Fermi level between r²SCAN's band edge and HSE06's. The p-type limit lies beyond r²SCAN's own band edge, so such a state could pin the Fermi level sooner. A hole or an electron in a wide orbital that is made of a band's own states is taken to move with that band's edge from r²SCAN to HSE06. The formation energies above include that change, which is 1.01 eV for the Mo vacancy (2+), 1.27 eV for the Mo vacancy (3+, spin 1/2), 0.76 eV for the Mo vacancy (+, spin 1/2), 0.51 eV for interstitial Mo (4+), 0.76 eV for interstitial Mo (5+, spin 1/2), 0.51 eV for interstitial B (3+), 0.51 eV for Y on Mo (+), 0.51 eV for B on Y (2+), 0.25 eV for B on Y (+, spin 1/2), 0.25 eV for B on Mo (+, spin 1), 1.01 eV for B on Mo (3+), −0.09 eV for the Mo vacancy (4−), 0.25 eV for the Mo vacancy (−, spin 1/2), −0.09 eV for the B vacancy (−) and −0.09 eV for Y on Mo (3−). Far inside a band, a charge state that wasn't calculated can form first. So may one that the defect doesn't hold at the band's edge. Such a limit can therefore be too hopeful, by up to about 1 eV."]}, "run_times": {"this_property": ["Our DFT code, r²SCAN single point (24 atoms, 32 k-points): 6 s on 4 vCPUs (AMD EPYC 9R45).", "Our DFT code, HSE06 single point with band energies (24 atoms, 64 k-points, bands at 6 k-points): 3.3 min on 16 vCPUs (Intel Xeon).", "Our DFT code, r²SCAN single point with band energies (24 atoms, 72 k-points, bands at 4 k-points): 10 s on 4 vCPUs (AMD EPYC).", "Our DFT code, r²SCAN DFPT permittivity and Born charges with their ground state (24 atoms, 30 k-points): 3.0 min on 16 vCPUs (Intel Xeon).", "Our DFT code, r²SCAN DFPT Γ-point phonons with their ground state (24 atoms, 30 k-points): 32 min on 16 vCPUs (Intel Xeon).", "pydefect, finite-size charge corrections, 222 runs: 1 to 4 s each on 4 vCPUs, summing to 9.0 min.", "Its runs, timed or not, include those on the perfect crystal, and any on an element, but not those behind its hull of competing phases."]}}